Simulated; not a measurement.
{"formula": "Y6Rh5In", "space_group": "Immm", "property": "orbital make-up of the electronic states", "method": {"name": "r²SCAN, with Löwdin's projections of the states", "program": "our DFT code", "known_error": "In our tests on 61 crystals, our DFT code and VASP agreed within 0.05 eV on a centre and 1 point on a share nine times in ten, but another choice of orbitals often changes a share by 10 to 60% of itself, and typically moves a centre by 0.1 eV, or by 0.3 for an early metal's d and 0.7 for a metal's p."}, "notes": ["Our DFT code projects the states on free atoms' orbitals, made orthogonal by Löwdin's method, and our own script averages over energy, so counts and shares are approximate.", "A shell's centre is the mean energy of the middle 80% of its filled states, over all its element's atoms, and its marks are the means around their 10% and 90% points. Its count includes its share of the bonds, so a formally empty shell has one too.", "Energies are from the Fermi level, and states are counted down to −12 eV, or −17 for Y 4d, In 5s and In 5p. A shell may have gaps between its marks, so its centre is a mean and needn't be a level. Weight in a distant band can pull a mark far out, and the centre too.", "Densities of states are of both spins, and are converged to about 5%, except beside narrow peaks and in dips. Those at the Fermi level are averaged over about 0.1 eV, so beside a steep edge they take in its tail.", "The rest of the states lies in shells that aren't named, such as most elements' outer s, or in no orbital, as between the atoms. Most metals' empty p shells aren't projected on, so their neighbours' counts and shares take in part of that weight.", "The d shell of Y is wide enough to take in part of the neighbours' states, so its weight in the filled states and at the Fermi level can be too high.", "These states are calculated without spin–orbit coupling, which would split In 5p."], "values": {"filled_shells": {"Y 4d": {"electrons_per_atom": 2.0, "centre_eV": -2.39, "lower_mark_eV": -3.8, "upper_mark_eV": -0.6}, "Rh 4d": {"electrons_per_atom": 8.4, "centre_eV": -2.37, "lower_mark_eV": -3.3, "upper_mark_eV": -1.4}, "In 5s": {"electrons_per_atom": 1.2, "centre_eV": -6.12, "lower_mark_eV": -6.9, "upper_mark_eV": -2.2}, "In 5p": {"electrons_per_atom": 2.3, "centre_eV": -2.35, "lower_mark_eV": -4.0, "upper_mark_eV": -0.5}}, "states_at_the_fermi_level_per_eV_per_atom": 0.55, "mean_states_per_eV_per_atom_in_ranges_from_the_fermi_level": {"−1.5 to 0 eV": 0.53, "−0.3 to 0 eV": 0.54, "0 to 0.3 eV": 0.53, "0 to 1.5 eV": 0.67}, "shares_at_the_fermi_level_percent": {"Y 4d": 37, "Rh 4d": 36, "In 5p": 7, "In 5s": 1, "the rest": 19}, "states_at_the_fermi_level_per_eV_per_atom_of_its_element": {"Y 4d": 0.4, "Rh 4d": 0.47, "In 5s": 0.062, "In 5p": 0.48}}, "structure": {"cell": {"a": 4.889, "b": 7.024, "c": 14.663}, "sites": [["Y", "4g", 0, 0.2331, 0], ["Y", "8l", 0, 0.258, 0.3276], ["Rh", "2b", 0, 0.5, 0.5], ["Rh", "4i", 0, 0, 0.1682], ["Rh", "4j", 0.5, 0, 0.3379], ["In", "2c", 0.5, 0.5, 0]], "relaxed_in": "r²SCAN", "starting_structure": "a calculated one from the Alexandria database"}, "ground_state": {"method": "r²SCAN", "program": "our DFT code", "energy_above_hull_meV_per_atom": 65, "magnetic_order": "none"}, "notes_on_the_results": {"notes": ["Within 1.5 eV of the Fermi level the density of states, per eV and atom and averaged over about 0.1 eV, is highest (0.89) at the upper end of that range. Within 1.5 eV of the Fermi level it is lowest (0.40) at −0.70 eV."]}, "run_times": {"this_property": ["Our DFT code, r²SCAN single point with density of states (12 atoms, 8×8×8 k-mesh, 14×14×14 k-mesh for the density of states): 2.0 min on 16 vCPUs (Intel Xeon)."]}}